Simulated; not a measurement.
{"formula": "AuSn5As4", "space_group": "I4/mmm", "property": "electric field gradients and quadrupole couplings", "method": {"name": "r²SCAN", "program": "dft", "known_error": "In our tests on 74 crystals, 83 quadrupole couplings of various elements lay typically 10% from the measured ones, and within 25% four times in five, though small ones can be far off."}, "notes": ["Spin–orbit coupling is left out, which can move the gradients at and beside Au and Sn. In our tests it moved some heavy elements' by next to nothing, and Bi's in Bi₂Se₃ by over half."], "caution": "Some of these results are doubtful; see the notes after them.", "values": {"sites": null}, "structure": {"cell": {"a": 4.053, "c": 28.767}, "sites": [["Au", "2a", 0, 0, 0], ["Sn", "2b", 0, 0, 0.5], ["Sn", "4e", 0, 0, 0.0996], ["Sn", "4e", 0, 0, 0.3002], ["As", "4e", 0, 0, 0.1991], ["As", "4e", 0, 0, 0.3988]], "relaxed_in": "r²SCAN", "starting_structure": "a calculated one from the Alexandria database"}, "ground_state": {"method": "r²SCAN", "program": "dft", "energy_above_hull_meV_per_atom": 37, "magnetic_order": "none"}, "notes_on_the_results": {"notes": ["The gradients are for atoms at rest. Vzz is the tensor's principal value of largest size, in 10²¹ V/m², and η its asymmetry. C_Q is the size of eQVzz/h, for ¹⁹⁷Au, which has spin 3/2 and Q = +547 mb (Stone, IAEA, INDC(NDS)-0833, 2021). A site's number counts its element's sites in the structure's order. None is given as a value, since a gradient at Au didn't settle.", "The gradient at Au didn't settle, since its Vzz of about −1.61 changes by 0.48 on a coarser mesh of k-points.", "Vzz at other sites: Sn1 +6.93, Sn2 −2.91, Sn3 +0.08, As1 −0.14, As2 −2.02. Vzz at Sn3 and As1 is unsure, since it changes much with the k-points.", "At another element's site that isn't called unsure, a coarser mesh of k-points may change the gradient by up to a quarter, or by 0.04 × 10²¹ V/m² where it is small."]}, "run_times": {"this_property": ["r²SCAN single point with electric field gradients, 2 runs (10 atoms, 800 eV cutoff): 33 s (1,024 k-points) and 47 s (1,600 k-points) on 16 vCPUs (AMD EPYC)."]}}